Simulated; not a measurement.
{"formula": "Sn5TeS4", "space_group": "C2/m", "property": "Mössbauer parameters", "of": {"nucleus": "119Sn"}, "method": {"name": "r²SCAN+rVV10", "program": "dft", "known_error": "These runs use's own PAW data, which differ from the ground state's."}, "notes": ["The parameters are for atoms at rest. Velocities are for the γ ray of 23.87 keV. The splitting has the sign of eQVzz, for the excited level's tabulated quadrupole moment Q of −132 mb (Stone, IAEA, INDC(NDS)-0833, 2021). A site's number counts its element's sites in the structure's order.", "The isomer shift is against CaSnO₃ or SnO₂, from the density at the nucleus by a straight line that is fitted to the measured shifts of 27 sites. How well it ranks similar crystals hasn't been tested.", "Spin–orbit coupling is left out, which can move the gradients at and beside Sn and Te. In our tests it moved some heavy elements' by next to nothing, and Bi's in Bi₂Se₃ by over half."], "caution": "The crystal's structure or ground state is in some doubt; see the notes after the results.", "structure": {"cell": {"a": 13.738, "b": 4.16, "c": 10.277, "beta": 119.19}, "sites": [["Sn", "2a", 0, 0, 0], ["Sn", "4i", 0.2042, 0, 0.813], ["Sn", "4i", 0.3915, 0, 0.6186], ["Te", "2c", 0, 0, 0.5], ["S", "4i", 0.2033, 0, 0.2788], ["S", "4i", 0.4175, 0, 0.1174]], "relaxed_in": "r²SCAN+rVV10", "starting_structure": "a calculated one from the Alexandria database"}, "values": {"sites": {"Sn1": {"isomer_shift_mm_per_s": 3.84, "quadrupole_splitting_mm_per_s": 0.15, "Vzz_1e21_V_per_m2": -1.81, "asymmetry": 0.17, "Vzz_axis": "towards a neighbouring S"}, "Sn2": {"isomer_shift_mm_per_s": 3.7, "quadrupole_splitting_mm_per_s": 0.13, "Vzz_1e21_V_per_m2": -1.54, "asymmetry": 0.03, "Vzz_axis": "along its bonds to S and Te"}, "Sn3": {"isomer_shift_mm_per_s": 3.61, "quadrupole_splitting_mm_per_s": 0.15, "Vzz_1e21_V_per_m2": -1.83, "asymmetry": 0.1, "Vzz_axis": "towards a neighbouring S"}}, "mean_isomer_shift_mm_per_s": 3.69}, "ground_state": {"method": "r²SCAN+rVV10", "program": "dft", "energy_above_hull_meV_per_atom": 90, "magnetic_order": "none"}, "notes_on_the_results": {"notes": ["By Löwdin's projections in the DFT code, Sn1's valence shell holds 1.89 s and 1.65 p electrons, of which the p orbital along the axis of Vzz holds 0.56 electrons, and the two across it 0.54 each on average; Sn2's valence shell holds 1.87 s and 1.72 p electrons, of which the p orbital along the axis of Vzz holds 0.60 electrons, and the two across it 0.56 each on average; Sn3's valence shell holds 1.86 s and 1.78 p electrons, of which the p orbital along the axis of Vzz holds 0.58 electrons, and the two across it 0.60 each on average. These counts move charge from anions to cations, so they compare only between sites with like neighbours, and to about 0.03 electron. In our tests an imbalance of under 0.2 electron followed the gradient poorly. In a few test crystals an s electron was worth about +3.6 mm/s of shift, and a p electron −0.4.", "The remaining notes are on the crystal's structure and ground state.", "The ground state's bands, in r²SCAN+rVV10, touch or overlap only slightly, and that functional can close a real gap."]}, "run_times": {"this_property": ["r²SCAN+rVV10 single point with electric field gradients (10 atoms, 1,701 k-points): 54 s on 16 vCPUs (Intel Xeon).", "r²SCAN+rVV10 single point with electric field gradients on a coarser k-mesh as a check (10 atoms, 735 k-points): 3.4 min on 4 vCPUs (Intel Xeon).", "r²SCAN+rVV10 single point (10 atoms, 144 k-points): 27 s on 4 vCPUs (AMD EPYC).", "Together these used 30 vCPU-minutes."]}}